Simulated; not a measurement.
{"formula": "Ba6Bi2NSe", "space_group": "P2_1/c", "property": "relaxed structure and formation energy", "method": {"name": "r²SCAN+rVV10", "program": "dft"}, "notes": ["The values with spin–orbit coupling rest on a further run, with no atom moved and the spins started along c. All the others leave it out.", "The hull is built from a list of measured and predicted phases of these elements, in the same method. Most of those were relaxed by a learned potential and then loosely by DFT, which in a few left the potential's cell as it was.", "Without spin–orbit coupling, which lowers free atoms of Tl, Pb, Bi and Po, the cohesive energy is too high.", "The states at the Fermi level are averaged over about 0.1 eV.", "A label such as Ba1 counts that element's sites, in the structure's order.", "Our list of phases has no other structure of this formula, so none was compared."], "caution": "Some of these results are doubtful; see the notes after them.", "structure": {"cell": {"a": 7.769, "b": 8.682, "c": 13.831, "beta": 124.01}, "sites": [["Ba", "4e", 0.1238, 0.2169, 0.4532], ["Ba", "4e", 0.2472, 0.6773, 0.4545], ["Ba", "4e", 0.3183, 0.0274, 0.2295], ["Bi", "4e", 0.2103, 0.0801, 0.7476], ["N", "2a", 0, 0, 0], ["Se", "2d", 0.5, 0, 0.5]], "relaxed_in": "r²SCAN+rVV10", "before_relaxation": {"source": "a calculated one from the Alexandria database", "space_group": "P2_1/c", "cell": {"a": 7.945, "b": 8.742, "c": 14.076, "beta": 124.02}, "sites": [["Ba", "4e", 0.1272, 0.2176, 0.4521], ["Ba", "4e", 0.2428, 0.6786, 0.4523], ["Ba", "4e", 0.3214, 0.0284, 0.2304], ["Bi", "4e", 0.2142, 0.0765, 0.7465], ["N", "2a", 0, 0, 0], ["Se", "2d", 0.5, 0, 0.5]]}}, "values": {"formation_energy_eV_per_atom": -1.228, "energy_above_hull_meV_per_atom": 102, "cohesive_energy_eV_per_atom": 3.82, "band_gap_eV": 0.0, "states_at_fermi_level_per_eV_per_atom": 0.51, "unenhanced_sommerfeld_coefficient_mJ_per_K2_per_mol_of_atoms": 1.2, "density_g_per_cm3": 5.73, "volume_Å3_per_atom": 38.67, "magnetic_order": "ferromagnetic", "kind_of_order_is_decided_in_this_method": false, "net_moment_μB_per_formula_unit": 0.9, "formation_energy_with_spin_orbit_eV_per_atom": -1.222, "band_gap_with_spin_orbit_eV": 0.0, "states_at_fermi_level_with_spin_orbit_per_eV_per_atom": 0.5, "dimensions_of_bonding": 3, "is_polar": false, "nearest_neighbours_Å": {"Ba–N": 2.73, "Ba–Se": 3.18, "Ba–Bi": 3.51}, "neighbours": {"Ba1": "1 N at 2.84 Å, 1 Se at 3.22 Å, 3 Bi (1 at 3.61, 1 at 3.71 and 1 at 3.92 Å) and 3 Ba (1 at 3.86, 1 at 3.92 and 1 at 3.97 Å)", "Ba2": "1 N at 2.79 Å, 1 Se at 3.27 Å, 3 Bi (1 at 3.51, 1 at 3.71 and 1 at 4.00 Å) and 3 Ba (1 at 3.86, 1 at 3.87 and 1 at 3.95 Å)", "Ba3": "1 N at 2.73 Å, 1 Se at 3.18 Å, 3 Bi (1 at 3.55, 1 at 3.62 and 1 at 4.39 Å) and 4 Ba at 3.87 to 3.97 Å", "Bi": "9 Ba at 3.51 to 4.39 Å", "N": "6 Ba (2 at 2.73, 2 at 2.79 and 2 at 2.84 Å) [NBa₆ octahedron, angles 86 to 94°]", "Se": "6 Ba (2 at 3.18, 2 at 3.22 and 2 at 3.27 Å) [SeBa₆ octahedron, angles 85 to 95°]"}, "lowest_mixture_of_other_formulas": [{"formula": "Ba3BiN", "space_group": "P6_3/mmc", "share_of_atoms": 0.5, "formation_energy_eV_per_atom": -1.087, "structure_is_from": "the Materials Project"}, {"formula": "Ba5Bi3", "space_group": "P6_3/mcm", "share_of_atoms": 0.267, "formation_energy_eV_per_atom": -1.155, "structure_is_from": "the Materials Project"}, {"formula": "BaSe", "space_group": "Fm-3m", "share_of_atoms": 0.2, "formation_energy_eV_per_atom": -2.395, "structure_is_from": "the Materials Project"}, {"formula": "Ba", "share_of_atoms": 0.033}], "energy_above_that_mixture_meV_per_atom": 102}, "notes_on_the_results": {"notes": ["DFT reaches this structure both by itself and after a learned potential has taken the relaxation's first steps. No distortion of lower symmetry was looked for, except any that an order of spins or orbitals brings, so the crystal may be unstable against one.", "The formation energy is relative to bcc Ba, rhombohedral Bi, N₂ molecules and trigonal Se.", "The magnetic order is undecided, since the lowest states are too close to rank with confidence. DFT often gives a metal weak moments that the real one lacks, so this one's may not be real."], "on_the_method": {"known_error": "On compounds with a large volume per atom in our tests, it missed measured formation enthalpies by 0.06 eV per atom and volumes by 1.7% on average. Its competing phases and elements may have used any of our builds. Put on one zero, their energies agreed within 0.13 meV per atom in nine of ten, but about one magnetic run in fifty ended in another state."}}, "run_times": {"relaxation_and_ground_state": ["The learned potential PET-MAD, first guess at the structure, which DFT may not use (20 atoms): 11 s on 4 vCPUs (Intel Xeon).", "r²SCAN+rVV10 single point, 11 runs (20 atoms): from 15 s (12 k-points, spin-polarised) to 3.4 min (60 k-points, spin-polarised, light settings) on 16 vCPUs (Intel Xeon), summing to 11 min.", "r²SCAN+rVV10 relaxation, 6 runs (20 atoms): from 15 s (120 k-points, 2 steps) to 3.0 min (60 k-points, spin-polarised, 9 steps) on 16 vCPUs, summing to 7.2 min.", "r²SCAN+rVV10 single point with band energies, 2 runs (20 atoms, 120 k-points, spin-polarised): 2.0 min (bands at 21 k-points) and 3.9 min (bands at 124 k-points) on 16 vCPUs (Intel Xeon).", "r²SCAN+rVV10 single point with density of states (20 atoms, 36 k-points, 288-point k-mesh for the density of states, spin-polarised): 2.8 min on 16 vCPUs (Intel Xeon).", "r²SCAN+rVV10+SOC single point with density of states (20 atoms, 36 k-points, 288-point k-mesh for the density of states): 3.6 min on 16 vCPUs (Intel Xeon).", "Together these used 8.2 vCPU-hours."]}}